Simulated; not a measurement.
{"formula": "Sr2FeScAsO3", "space_group": "P4/nmm", "property": "effective masses", "method": {"name": "r²SCAN without spin–orbit coupling or phonons, as the bare bands' conductivity masses, averaged over each edge's carriers at 300 K", "program": "The DFT code and BoltzTraP2 26.3.1", "known_error": "We have no test on magnets, whose masses depend strongly on the functional."}, "notes": ["A carrier's mass is the harmonic mean over directions.", "The distance to the next band is the least at one k-point, among the states within 0.1 eV of the edge.", "The masses are averaged over magnetic domains.", "The moments are held in their order, which a real crystal may have lost at 300 K. Another order, even of nearly the same energy, can halve or double a heavy mass.", "Values are capped at 50 mₑ. A heavier mass is only rough, and the interpolation's noise can make it far too light.", "The remaining notes are on the crystal's structure and ground state.", "In square sheets of Fe in tetrahedra, r²SCAN gives moments that are too large, and often a gap. Real crystals with such sheets are mostly metals, with smaller moments or, as in FeSe and LiFeAs, no magnetic order.", "r²SCAN can choose the wrong magnetic order, or give one to a crystal that really has none."], "caution": "Some of these results are doubtful; see the notes after them.", "structure": {"origin_choice": 2, "cell": {"a": 4.063, "c": 15.862}, "sites": [["Sr", "2c", 0.25, 0.25, 0.191], ["Sr", "2c", 0.25, 0.25, 0.4147], ["Fe", "2a", 0.75, 0.25, 0], ["Sc", "2c", 0.25, 0.25, 0.6907], ["As", "2c", 0.25, 0.25, 0.9126], ["O", "2c", 0.25, 0.25, 0.5661], ["O", "4f", 0.75, 0.25, 0.2889]], "relaxed_in": "r²SCAN", "starting_structure": "a calculated one from the Materials Project"}, "values": {"electron_mass_mₑ": 1.5, "electron_masses_by_direction_mₑ": {"in the ab plane": 0.97, "along c": "over 50"}, "electron_density_of_states_mass_mₑ": 2.1, "effective_density_of_conduction_states_at_300_K_per_cm3": 7.4e+19, "distance_to_the_next_conduction_band_of_its_spin_eV": 0.08, "hole_mass_mₑ": 1.0, "hole_masses_by_direction_mₑ": {"in the ab plane": 0.7, "along c": "over 50"}, "hole_density_of_states_mass_mₑ": 1.4, "effective_density_of_valence_states_at_300_K_per_cm3": 4.4e+19, "distance_to_the_next_valence_band_of_its_spin_eV": 0.58}, "ground_state": {"method": "r²SCAN", "program": "dft", "energy_above_hull_meV_per_atom": 0, "magnetic_order": "antiferromagnetic"}, "notes_on_the_results": {"notes": ["Electrons: 0.97 mₑ in the ab plane and 1800 along c, with a harmonic mean of 1.46. Their density-of-states mass, with all bands and valleys, is 2.06 mₑ. At the edge's own wavevector, the next band of its spin lies 0.21 eV higher. Among the states within 0.1 eV of the edge, that vertical distance falls to about 0.08 eV.", "Holes: 0.70 mₑ in the ab plane and 640 along c, with a harmonic mean of 1.05. Their density-of-states mass, with all bands and valleys, is 1.44 mₑ. At the edge's own wavevector, the next band of its spin lies 0.74 eV lower. Among the states within 0.1 eV of the edge, that vertical distance falls to about 0.58 eV.", "HSE06 puts a band edge in another valley, so the masses may differ from these.", "The gap of these bands, 0.55 eV, is well under HSE06's, 1.32, but HSE06 can overstate the gaps of such compounds, so either may be the nearer.", "The real crystal may be a metal, without these band edges.", "The magnetic cell is twice as large as the crystal's primitive cell. That folds the bands, so the next band can be the same one, brought from another wavevector.", "The remaining notes are on the crystal's structure and ground state.", "In its magnetic order, a distortion strains the crystal by up to 0.5%, which is averaged out in the structure that is given."]}, "run_times": {"this_property": ["r²SCAN single point with band energies, 7 runs (32 atoms, 80 k-points, spin-polarised): from 31 s (bands at 1 k-point) to 2.5 min (bands at 320 k-points) on 16 vCPUs (AMD EPYC), summing to 11 min.", "BoltzTraP2, band interpolation and Boltzmann transport (32 atoms, 10 bands, 511 irreducible k-points): 7 s on 4 vCPUs (AMD EPYC).", "Together these used 2.9 vCPU-hours."]}}